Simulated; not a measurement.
{"formula": "Gd3MnGaS7", "space_group": "P6_3", "property": "altermagnetism and spin splitting", "method": {"name": "r²SCAN", "program": "dft", "known_error": "Its classing of a given order agreed with a second analysis for all 137 antiferromagnets in our tests, so it is as sure as the calculated order and structure."}, "notes": ["These values belong to the calculated collinear order, which may well not be the real one, and another order would have others.", "The remaining notes are on the crystal's structure and ground state.", "r²SCAN can choose the wrong magnetic order, or give one to a crystal that really has none."], "caution": "The crystal's structure or ground state is in some doubt; see the notes after the results.", "values": {"is_altermagnet": false, "largest_spin_moment_within_a_sphere_μB": 6.98, "best_other_order_less_best_altermagnet_meV_per_magnetic_atom": -0.5}, "structure": {"cell": {"a": 9.771, "c": 6.157}, "sites": [["Gd", "6c", 0.1519, 0.3787, 0], ["Mn", "2a", 0, 0, 0.3163], ["Ga", "2b", "1/3", "2/3", 0.4237], ["S", "2b", "1/3", "2/3", 0.7886], ["S", "6c", 0.0917, 0.5718, 0.2677], ["S", "6c", 0.1022, 0.2407, 0.5816]], "relaxed_in": "r²SCAN", "starting_structure": "a calculated one from the Materials Project"}, "ground_state": {"method": "r²SCAN", "program": "dft", "energy_above_hull_meV_per_atom": 1, "magnetic_order": "antiferromagnetic"}, "notes_on_the_results": {"notes": ["In the calculated order, Mn spins are opposed in all of the Mn–Mn pairs at 3.08 Å. In the calculated order, Gd spins are opposed in 2/3 of the Gd–Gd pairs at 4.27 Å and in all at 4.46 Å. The real crystal's pattern can be another.", "It isn't an altermagnet, since a translation takes one spin's atoms to the other's, which makes the two spins' bands the same at every k-point. Of the orders that were searched, the best altermagnet lies within 0.5 meV per Gd or Mn atom of it, which is too close to rank. That compares the best order of each sort on the structure and k-points of the search's rougher runs, and so leaves out what each gains by relaxing.", "The remaining notes are on the crystal's structure and ground state.", "Without a U, the gap in r²SCAN of a compound with moments on an open d shell can be several times too narrow."]}}